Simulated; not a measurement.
{"formula": "ScAg3Zn4", "space_group": "P4/mmm", "property": "optical response and colour of a metal", "method": {"name": "r²SCAN", "program": "dft", "known_error": "In our tests on 21 metals, its reflectance near 633 nm missed the measured one by 4 percentage points in the median, but by 19 to 28 in copper, TiN and AuAl₂, and in an earlier test by 38 in VN."}, "notes": ["The spectrum is that of independent particles, without local fields or spin–orbit coupling. The free electrons' damping isn't calculated, but taken as 0.1 eV. The transitions between bands are smeared by 0.1 eV, and their lifetimes, which would smooth peaks and dips, are left out.", "A reflectance is a flat surface's at normal incidence, and the colour is that of its mirror reflection in daylight. They and ε are means over polarisations. The film is free-standing and has that mean ε, and the sunlight is AM1.5G. The sphere is far smaller than the wavelength, and a value for a range is a mean over photon energy. The dip is the lowest clear local minimum from 390 to 750 nm, and its place is only rough.", "r²SCAN puts the filled d bands of Ag too high, so any transitions from them begin too low, in a true metal by some tenths of an eV.", "The lowest plasmon is taken as the first energy at which ε₁ rises through zero with an ε₂ under 2, or under 5 if that zero is sharp. The strongest peak of energy loss can lie far higher. Over 8 eV ε₁ often grazes zero, so the plasmon can be many eV wide, and another zero could have counted. Its energy hasn't been tested against measurement."], "values": {"unscreened_plasma_energy_of_free_electrons_eV": 5.15, "least_unscreened_plasma_energy_over_polarisations_eV": 4.9, "polarisation_of_plasmon_and_onset": "none, as they are those of the mean ε", "lowest_plasmon_eV": 11.87, "interband_onset_eV": null, "reflectance_percent": {"450 nm": 52, "550 nm": 51, "633 nm": 55, "650 nm": 56}, "permittivity_at_633_nm": {"ε1": -4.1, "ε2": 15}, "dip_in_reflectance": {"wavelength_nm": 480, "reflectance_percent": 49}, "interband_ε2": {"0.5 eV": 52, "0.75 eV": 53, "1 eV": 46, "1.25 eV": 30, "1.5 eV": 20, "2 eV": 15, "3 eV": 18, "5 eV": 5.4}, "plasmonic_quality_−ε1/ε2_at_633_nm": 0.28, "colour_CIELAB": {"L*": 77, "a*": 4, "b*": 0, "C*": 4}, "sunlight_absorbed_by_an_opaque_piece_percent": 36, "daylight_through_a_10_nm_film_percent": 30, "width_of_hyperbolic_range_eV": 0.0, "absorption_of_a_small_sphere_in_water_um2_per_um3": {"400 to 700 nm": 16, "700 to 1350 nm": 5.0}, "mean_interband_ε2_from_800_to_2500_nm": 40}, "structure": {"cell": {"a": 4.471, "c": 6.48}, "sites": [["Sc", "1a", 0, 0, 0], ["Ag", "1b", 0, 0, 0.5], ["Ag", "1c", 0.5, 0.5, 0], ["Ag", "1d", 0.5, 0.5, 0.5], ["Zn", "4i", 0, 0.5, 0.2627]], "relaxed_in": "r²SCAN", "starting_structure": "a calculated one from the Alexandria database"}, "ground_state": {"method": "r²SCAN", "program": "dft", "energy_above_hull_meV_per_atom": 80, "magnetic_order": "none"}, "notes_on_the_results": {"notes": ["The free electrons' plasma energy is 5.15 eV (5.3 across c and 4.9 along c). The mean ε₁ first rises through zero at 2.51 eV, but with an ε₂ of 15 that is too damped to count as a plasmon. The lowest zero that is sharp, or has little loss, is the plasmon at 11.87 eV.", "Up to 8 eV, the mean ε₂ of the transitions between bands has a local peak of 19 at 2.9 eV. It is already over 1 at 0.3 eV, the lowest energy that is looked at, so no onset is given. A clear window, in which it stays under 1 just above the plasmon, is looked for only where the plasmon lies under 5 eV.", "At 633 nm, by axis, ε is −1.5 + 15i across c and −9.3 + 15i along c. Depending on the polarisation, it reflects 51% across c and 64% along c, a contrast of 13 points.", "The absorption of a small sphere of it in water has no strong, clear peak between 0.5 and 5 eV, but rises to 98 μm² per μm³ by 5 eV. The sphere's plasmon needs ε₁ near −3.5 and a small ε₂.", "From 2.22 eV to 2.82 eV, ε₁ is negative for one polarisation and positive for another. But to count as hyperbolic it has to be larger in size than ε₂ in both, and no such range is 0.05 eV wide. Within that stretch it comes nearest at 2.36 eV, where ε is 1.9 + 15i across c and −4.5 + 12i along c.", "The remaining notes are on the crystal's structure and ground state.", "The crystal's relaxation began in space group Pmma with 16 atoms in the primitive cell, and ended within 0.03 Å of the higher symmetry of space group P4/mmm."]}, "run_times": {"this_property": ["r²SCAN single point with independent-particle optics (8 atoms, 490 k-points, 245-point k-mesh for the optics, 106 bands, k·p interpolation between the k-points): 75 s on 4 vCPUs (Intel Xeon)."]}}